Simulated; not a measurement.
{"formula": "CrMnFe2", "space_group": "Immm", "property": "electric field gradients and quadrupole couplings", "method": {"name": "r²SCAN", "program": "dft", "known_error": "In our tests on 74 crystals, none a known magnet or with a U, 83 quadrupole couplings lay typically 10% from the measured ones, but small ones can be far off, and in four salts with nearly degenerate d orbitals Fe's Mössbauer splittings were mostly 1.6 to 3 times too large."}, "notes": ["The gradients are for atoms at rest. Vzz is the tensor's principal value of largest size. A coupling is the size of eQVzz/h, for the isotope's tabulated quadrupole moment Q (Stone, IAEA, INDC(NDS)-0833, 2021).", "The gradients are those of the magnetic state, whose order, uneven filling of the orbitals or slight distortion can give a site a gradient or an asymmetry that the structure's symmetry forbids. Where it makes a site's atoms differ, the largest is given. An NQR line leaves out the hyperfine field of that order, which would split it.", "The remaining notes are on the crystal's structure and ground state.", "r²SCAN puts the magnetic metals Cr, Fe and Co too low in energy beside many of their compounds, so one that has been made can seem unstable, most of all where that element is among its competing phases.", "r²SCAN can give a metal moments that are too large, or that the real one lacks, and can choose the wrong order."], "caution": "Some of these results are doubtful; see the notes after them.", "values": {"sites": {"Cr": {"Vzz_1e21_V_per_m2": 2.36, "asymmetry": 0.89, "isotope": "53Cr", "quadrupole_coupling_size_MHz": 8.57, "highest_NQR_line_MHz": 4.82}, "Mn": {"Vzz_1e21_V_per_m2": -4.44, "asymmetry": 0.71, "Vzz_axis": "along c", "isotope": "55Mn", "quadrupole_coupling_size_MHz": 35.5, "highest_NQR_line_MHz": 9.84}, "Fe": {"Vzz_1e21_V_per_m2": 3.78, "asymmetry": 0.49}}}, "structure": {"cell": {"a": 2.968, "b": 3.965, "c": 8.439}, "sites": [["Cr", "2a", 0, 0, 0], ["Mn", "2c", 0.5, 0.5, 0], ["Fe", "4j", 0.5, 0, 0.2469]], "relaxed_in": "r²SCAN", "starting_structure": "a calculated one from the Alexandria database"}, "ground_state": {"method": "r²SCAN", "program": "dft", "energy_above_hull_meV_per_atom": 52, "magnetic_order": "ferrimagnetic"}, "notes_on_the_results": {"notes": ["By Löwdin's projections, Mn's d orbitals hold 5.74 electrons, and dxy + dx²−y² − (dxz + dyz)/2 − dz² is −0.07, with z along the axis of Vzz. These counts move charge from anions to cations, so they compare only between sites with like neighbours, and to about 0.03 electron. A positive imbalance makes Vzz more positive, but uneven p orbitals, which aren't counted, often outweigh it.", "At Cr and Fe, a coarser mesh of k-points may change the gradient by up to a quarter, or by 0.04 × 10²¹ V/m² where it is small.", "Where the asymmetry is near 1, Vzz's sign and axis say little."]}, "run_times": {"this_property": ["r²SCAN single point with electric field gradients, 2 runs (4 atoms, spin-polarised): 1.7 min (8,232 k-points) and 2.0 min (20,480 k-points) on 16 vCPUs.", "r²SCAN single point (4 atoms, 4,320 k-points, spin-polarised): 83 s on 16 vCPUs (Intel Xeon).", "Together these used 81 vCPU-minutes."]}}